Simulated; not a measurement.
{"formula": "RuIrZn", "space_group": "I4mm", "property": "Mössbauer parameters", "of": {"nucleus": "193Ir"}, "method": {"name": "r²SCAN", "program": "dft", "known_error": "These runs use's own PAW data, which differ from the ground state's."}, "notes": ["Spin–orbit coupling is left out, which can move the gradients at and beside Ir. In our tests it moved some heavy elements' by next to nothing, and Bi's in Bi₂Se₃ by over half."], "structure": {"cell": {"a": 2.72, "c": 11.268}, "sites": [["Ru", "2a", 0, 0, 0], ["Ir", "2a", 0, 0, 0.3459], ["Zn", "2a", 0, 0, 0.6726]], "relaxed_in": "r²SCAN", "starting_structure": "a calculated one from the Alexandria database"}, "values": {"sites": {"Ir": {"isomer_shift_mm_per_s": 0.47, "quadrupole_splitting_mm_per_s": 0.13, "Vzz_1e21_V_per_m2": 0.84, "asymmetry": 0, "Vzz_axis": "along c"}}}, "ground_state": {"method": "r²SCAN", "program": "dft", "energy_above_hull_meV_per_atom": 88, "magnetic_order": "none"}, "notes_on_the_results": {"notes": ["The parameters are for atoms at rest. Velocities are for the γ ray of 73 keV. The splitting has the sign of eQVzz, for the ground level's tabulated quadrupole moment Q of +751 mb (Stone, IAEA, INDC(NDS)-0833, 2021).", "By Löwdin's projections in the DFT code, Ir's d orbitals hold 8.00 electrons, and dxy + dx²−y² − (dxz + dyz)/2 − dz² is −0.16, with z along the axis of Vzz. These counts move charge from anions to cations, so they compare only between sites with like neighbours, and to about 0.03 electron. A positive imbalance makes Vzz more positive, but uneven p orbitals, which aren't counted, often outweigh it.", "The isomer shift is against Ir metal, from the density at the nucleus by a straight line that is fitted to the measured shifts of 7 sites. So few sites make the known error itself unsure, and five of them are complex ions, which we calculated in salts of our own choice."]}, "run_times": {"this_property": ["r²SCAN single point with electric field gradients (3 atoms, 24,696 k-points): 65 s on 4 vCPUs (Intel Xeon).", "r²SCAN single point with electric field gradients on a coarser k-mesh as a check (3 atoms, 9,000 k-points): 29 s on 4 vCPUs (Intel Xeon).", "r²SCAN single point (3 atoms, 5,400 k-points): 20 s on 4 vCPUs (AMD EPYC).", "Together these used 7.6 vCPU-minutes."]}}